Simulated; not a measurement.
{"formula": "Hg3VO2F6", "space_group": "C2/m", "property": "relaxed structure and formation energy", "method": {"name": "r²SCAN+U+rVV10 (U = 1 eV on V)", "program": "dft", "known_error": "On oxides and halides with a U in our tests, it missed measured formation enthalpies by 0.03 eV per atom and volumes by 2% on average; but in 131 F-rich crystals, r²SCAN+rVV10, mostly without a U, made every volume smaller than the measured one, by 6% on average. Its competing phases and elements may have used any of our builds. Put on one zero, their energies agreed within 0.13 meV per atom in nine of ten, but about one magnetic run in fifty ended in another state."}, "notes": ["A learned potential took the relaxation's first steps, and DFT finished it. No distortion of lower symmetry was looked for, except any that an order of spins or orbitals brings, so the crystal may be unstable against one.", "The values with spin–orbit coupling rest on a further run, with no atom moved and the spins started along c. All the others leave it out.", "The hull is built from a list of measured and predicted phases of these elements, in the same method. Most of those were relaxed by a learned potential and then loosely by DFT, which in a few left the potential's cell as it was.", "The energies of the metals with a U, and of O₂, F₂ and Cl₂, each have a shift that is fitted to measured formation enthalpies.", "In our tests on fluorides of Cr and Co, the method favoured the metal's higher valence by about 0.2 eV per metal atom, which bears on the energy above the hull.", "A label such as Hg1 counts that element's sites, in the structure's order.", "In our tests on five chlorides and bromides, the gap in r²SCAN with a U was up to 1.5 eV too narrow. We have tested no fluoride, whose gap may be several eV too narrow.", "r²SCAN+U+rVV10 can choose the wrong magnetic order, or give one to a crystal that really has none.", "A U can give moments to a compound with one d electron that really has none, as it does the metal SrVO₃, and VO₂, whose ions really pair."], "caution": "Some of these results are doubtful; see the notes after them.", "structure": {"cell": {"a": 12.231, "b": 6.838, "c": 4.522, "beta": 106.14}, "sites": [["Hg", "2a", 0, 0, 0], ["Hg", "4e", 0.25, 0.25, 0], ["V", "2d", 0, 0.5, 0.5], ["O", "4i", 0.1696, 0, 0.0695], ["F", "4i", 0.4099, 0, 0.0948], ["F", "8j", 0.0926, 0.3023, 0.4285]], "relaxed_in": "r²SCAN+U+rVV10 (U = 1 eV on V)", "before_relaxation": {"source": "a calculated one from the Alexandria database", "space_group": "C2/m", "cell": {"a": 12.598, "b": 6.941, "c": 4.892, "beta": 108.12}, "sites": [["Hg", "2a", 0, 0, 0], ["Hg", "4e", 0.25, 0.25, 0], ["V", "2d", 0, 0.5, 0.5], ["O", "4i", 0.1694, 0, 0.0671], ["F", "4i", 0.41, 0, 0.106], ["F", "8j", 0.0915, 0.3029, 0.435]]}}, "values": {"formation_energy_eV_per_atom": -1.868, "energy_above_hull_meV_per_atom": 25, "band_gap_eV": 0.88, "gap_is_direct": false, "least_direct_gap_eV": 0.92, "density_g_per_cm3": 7.3, "volume_Å3_per_atom": 15.14, "magnetic_order": "ferromagnetic", "kind_of_order_is_decided_in_this_method": false, "net_moment_μB_per_formula_unit": 1.0, "formation_energy_with_spin_orbit_eV_per_atom": -1.863, "band_gap_with_spin_orbit_eV": 0.88, "dimensions_of_bonding": 2, "is_polar": false, "nearest_neighbours_Å": {"V–F": 1.85, "Hg–O": 2.01}, "neighbours": {"Hg1": "2 O at 2.01 Å (180° apart)", "Hg2": "2 O at 2.04 Å (180° apart) and 4 F (2 at 2.54 and 2 at 2.78 Å) [2 more F at 3.11 Å]", "V": "6 F (4 at 1.85 and 2 at 1.86 Å) [VF₆ octahedron, angles 86 to 94°]", "O": "3 Hg (1 at 2.01 and 2 at 2.04 Å)", "F1": "1 V at 1.86 Å and 2 Hg at 2.54 Å", "F2": "1 V at 1.85 Å and 2 Hg at 2.78 and 2.84 Å"}, "shortest_distances_of_other_pairs_Å": {"Hg–Hg": 3.42, "Hg–V": 3.68}, "lowest_mixture_of_other_formulas": [{"formula": "HgF2", "space_group": "Pnma", "share_of_atoms": 0.5, "formation_energy_eV_per_atom": -1.643, "structure_is_from": "the Materials Project"}, {"formula": "Hg2VF6", "space_group": "P-1", "share_of_atoms": 0.25, "formation_energy_eV_per_atom": -2.295, "structure_is_from": "our own calculations"}, {"formula": "HgV2O6", "space_group": "Pbca", "share_of_atoms": 0.25, "formation_energy_eV_per_atom": -1.924, "structure_is_from": "the Materials Project"}], "energy_above_that_mixture_meV_per_atom": 8}, "notes_on_the_results": {"notes": ["Another state ties with parallel spins, which are shown by convention.", "The lowest orders that were compared lie within 1 meV per magnetic atom of each other, so in this method the crystal would order only below about 10 K, if at all, unless other pairs of spins couple more strongly.", "Through its 2 O, Hg1 shares corners with 4 Hg (Hg–O–Hg 120°). Through its 2 O and 4 F, Hg2 shares edges with 2 Hg and 2 V, and corners with 2 Hg (Hg–O–Hg 120°). Through its 6 F, V shares edges with 4 Hg.", "The strongest bonds, judged by their lengths, form layers and separate VF₆ groups, and the shortest contact between those is Hg–F at 2.54 Å.", "The formation energy is relative to solid Hg, V's fitted energy, O₂'s fitted energy and F₂'s fitted energy.", "The crystal lies 25 meV per atom above another structure of this formula, one from our own calculations in space group R-3m. That structure has a formation energy of −1.893 eV per atom and 14.0 Å³ per atom, and is listed with 12 atoms in its primitive cell. On its own mesh of k-points, that structure's gap is 1.1 eV in r²SCAN+U+rVV10 (a full calculation may find another magnetic order, and a gap that differs by about 1 eV).", "The HgF₂ in the mixture lies 8 meV per atom below a measured form, which is in space group Fm-3m (COD 1010580).", "The relaxed crystal is itself among the listed phases, one from Alexandria.", "The magnetic order is undecided, since the lowest states are too close to rank with confidence.", "Occupations of the d shells' natural orbitals, out of 1 for each spin, with U = 1 eV on V: V, majority 0.98, 0.30, 0.28, 0.20, 0.18 and minority 0.27, 0.26, 0.17, 0.16, 0.12.", "The electrons with a U may settle in several states, and this is the lowest that a search found in this cell.", "The band gap runs from the top of the valence bands at a point near k = (1, 0.43, −0.5) in the majority spin to the bottom of the conduction bands at Γ in the other. The least direct gap within one spin lies at Γ. Here k is in the reciprocal axes of the conventional cell."]}, "run_times": {"relaxation_and_ground_state": ["The learned potential PET-OMat, first guess at the structure, which DFT may not use (12 atoms): 10 s on 4 vCPUs (Intel Xeon).", "r²SCAN+U+rVV10 single point, 5 runs (12 atoms): from 9 s (32 k-points, spin-polarised, light settings) to 18 s (48 k-points, spin-polarised) on 4 vCPUs (AMD EPYC), summing to 64 s.", "r²SCAN+U+rVV10 single point, 15 runs (spin-polarised): from 6 s (12 atoms, 135 k-points, light settings) to 22 s (24 atoms, 120 k-points, light settings) on 16 vCPUs (AMD EPYC), summing to 3.5 min.", "r²SCAN+U+rVV10 search for the lowest filling of the orbitals, 2 runs (12 atoms, 16 k-points, spin-polarised, light settings): 19 s to 2.0 min each on 4 vCPUs (AMD EPYC).", "r²SCAN+U+rVV10 relaxation, 6 runs (spin-polarised): from 14 s (12 atoms, 120 k-points, 2 steps) to 55 s (24 atoms, 48 k-points, 10 steps) on 16 vCPUs (AMD EPYC), summing to 3.1 min.", "r²SCAN+U+rVV10 single point with band energies, 3 runs (12 atoms, spin-polarised): from 9 s (60 k-points, bands at 16 k-points) to 30 s (216 k-points, bands at 188 k-points) on 16 vCPUs, summing to 54 s.", "r²SCAN+U+rVV10+SOC single point with band energies (12 atoms, 60 k-points, bands at 16 k-points): 18 s on 16 vCPUs (AMD EPYC).", "Together these used 2.3 vCPU-hours."]}}